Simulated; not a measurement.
{"material": "amorphous Si₂₄S₇₆", "nominal_atomic_percent": {"S": 76.0, "Si": 24.0}, "how_its_cells_were_made": "A learned potential (a NEP) cooled 6 melts of about 100 atoms (starting temperature 1200 K) at 0.7 K/ps, under 0.3 GPa, and another, PET-MAD, annealed them. VASP, in r²SCAN+rVV10 without spin, then relaxed each glass's atoms and volume at 0 K. The melts were cooled under a load, which was chosen to bring six trial glasses near their measured densities. So fast a quench leaves more disorder than a real glass has, and the composition may really crystallise or unmix.", "cell": "Number 5 of 6. One cell's values scatter about the glass's.", "atoms_in_the_cell": {"S": 76, "Si": 24}, "structure": {"method": "A learned potential's quench, last relaxed in r²SCAN+rVV10 by our DFT code.", "cubic_cell_side_angstrom": 13.983, "positions_angstrom": {"S": [[13.13, 6.91, 3.24], [13.79, 13.11, 10.27], [8.26, 7.46, 0.29], [3.85, 11.2, 12.67], [4.43, 11.14, 2.86], [6.77, 11.92, 0.52], [4.91, 4.56, 5.29], [10.65, 10.72, 0.13], [4.83, 0.58, 13.01], [12.58, 5.21, 6.33], [0.46, 3.79, 0.47], [3.48, 5.31, 11.13], [6.35, 5.33, 4.01], [0.37, 0.81, 12.89], [5.69, 7.4, 11.69], [2.04, 3.81, 11.25], [0.58, 9.83, 11.48], [5.41, 11.75, 8.0], [12.86, 0.72, 7.36], [2.75, 10.9, 5.93], [7.45, 12.45, 3.79], [0.59, 6.81, 9.44], [11.83, 7.7, 11.3], [1.22, 4.32, 4.64], [4.25, 7.3, 2.24], [13.01, 2.3, 8.65], [5.06, 8.56, 0.86], [10.02, 8.87, 2.72], [3.0, 5.52, 7.66], [9.7, 3.13, 6.93], [8.27, 1.89, 11.24], [5.27, 8.81, 10.2], [1.46, 12.94, 3.32], [7.54, 1.93, 4.29], [5.34, 5.52, 2.25], [3.83, 1.21, 8.26], [4.2, 13.76, 5.29], [7.95, 9.08, 8.51], [10.32, 10.91, 6.73], [0.83, 6.78, 12.98], [3.28, 8.59, 9.75], [5.16, 8.08, 6.26], [3.78, 0.33, 0.78], [8.25, 7.91, 2.31], [13.01, 1.72, 5.51], [9.42, 5.35, 12.05], [13.68, 11.8, 0.83], [2.44, 13.64, 8.26], [11.19, 2.31, 13.48], [11.28, 10.75, 10.15], [6.74, 12.27, 11.2], [5.16, 0.63, 2.3], [13.04, 10.4, 4.16], [13.79, 10.61, 8.05], [12.57, 10.12, 0.29], [10.37, 3.65, 2.66], [11.35, 8.05, 7.82], [9.26, 0.4, 1.48], [1.08, 7.79, 5.68], [9.89, 10.79, 2.06], [12.78, 1.3, 2.14], [5.17, 0.82, 9.8], [12.82, 13.63, 12.02], [4.3, 7.53, 13.14], [8.72, 4.28, 1.57], [7.6, 3.35, 9.87], [6.62, 5.83, 8.08], [7.81, 0.54, 7.56], [12.72, 4.33, 11.39], [10.17, 0.14, 4.91], [3.24, 12.09, 10.87], [0.85, 3.11, 8.05], [1.64, 9.38, 2.51], [10.06, 1.51, 10.18], [11.6, 6.04, 0.41], [8.61, 7.7, 5.66]], "Si": [[0.46, 11.15, 2.71], [13.92, 3.55, 6.16], [0.22, 8.63, 3.91], [9.51, 5.73, 0.18], [3.72, 12.51, 6.95], [13.2, 2.08, 0.18], [0.52, 4.7, 12.5], [4.89, 6.04, 6.84], [5.89, 12.6, 2.36], [2.71, 6.54, 9.53], [8.82, 1.46, 5.93], [13.96, 7.76, 11.27], [8.78, 2.14, 8.58], [5.48, 12.53, 12.92], [10.81, 1.88, 1.55], [11.48, 5.84, 12.28], [7.07, 7.7, 7.16], [9.56, 8.93, 7.09], [3.21, 12.17, 4.27], [5.1, 12.67, 9.9], [8.59, 0.25, 3.5], [11.72, 10.12, 8.14], [13.39, 11.0, 10.13], [0.01, 6.06, 4.99]]}}, "density": {"method": "The volume that VASP's r²SCAN+rVV10 gave after the learned potential's quench.", "known_error": "It was about 4% under the measured density in 32 chalcogenide glasses and films.", "g_per_cm3": 1.89}, "thermal_conductivity": {"method": "Calculated by the harmonic theory of Allen and Feldman, in r²SCAN+rVV10 without spin, by our plane-wave PAW DFT code. That relaxed the cell's atoms again at its volume, to 0.003 eV/Å, and found its force constants by perturbation theory, at 300 eV and Γ. They were interpolated to 4×4×4 wavevectors, with the long-ranged forces of the Born charges. A mode's diffusivity sums its couplings to the others by the heat flux, and we gave that sum's delta function a Gaussian's standard deviation of 0.76 meV, which is four spacings of the lower half of the modes. The modes have Bose–Einstein statistics, and the structure is frozen at every temperature. Anharmonicity, the long free paths of sound waves, any electrons' heat and a film's interfaces are left out.", "known_error": "It usually reads low, and it failed its check on changes. For about 35 chalcogenide glasses and films at room temperature, it gave a median of about 0.75 of the measured value, and 0.6 to 1.15 for eight in ten. Most bulk selenides read about 0.7, as did Ge₂Sb₂Te₅, the best-measured film, while one laboratory's films and two Te-rich glasses mostly read high. It followed the changes among bulk Ge–Ga–Se glasses, but among like tellurides it did worse than assuming none. Other temperatures are unchecked, and many such glasses soften or crystallise below 600 K.", "cautions": ["Some of these results are doubtful; see the notes after them."], "at_300_k_w_per_m_k": 0.209, "along_x_y_and_z_at_300_k_w_per_m_k": [0.191, 0.16, 0.276], "by_temperature_w_per_m_k": {"100 K": 0.159, "150 K": 0.181, "200 K": 0.194, "250 K": 0.203, "300 K": 0.209, "400 K": 0.216, "500 K": 0.22, "600 K": 0.222}, "notes_on_the_results": {"cautions": ["In this cell, some interpolated modes away from Γ are imaginary, and are left out."]}}, "dielectric_response": {"method": "Perturbation theory in r²SCAN+rVV10 by our DFT code, on one shifted k-point, with the ions' part from the harmonic modes at Γ. One soft mode can dominate that part in a cell.", "known_error": "These weren't checked against measurements, and defect levels in a quenched cell's gap can inflate them. In 99 chalcogenide cells the electronic constant was a median 6% above that of a method in VASP, and the static one 9%.", "electronic_dielectric_constant": 3.84, "static_dielectric_constant": 4.76, "mean_born_charges_e": {"S": -0.73, "Si": 2.31}}, "run_times": ["r²SCAN+rVV10 relaxation, perturbation theory with a field and Allen–Feldman sums in our DFT code (100 atoms): 478 s on 16 vCPUs (AMD EPYC)."]}